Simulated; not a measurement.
{"formula": "CaTiSn(PO4)3", "space_group": "R3c", "property": "electric field gradients and quadrupole couplings", "method": {"name": "r²SCAN+U (U = 1.4 eV on Ti)", "program": "dft", "known_error": "In our tests on 74 crystals, none a known magnet or with a U, 83 quadrupole couplings lay typically 10% from the measured ones, but small ones can be far off, and in four salts with nearly degenerate d orbitals Fe's Mössbauer splittings were mostly 1.6 to 3 times too large."}, "notes": ["The gradients are for atoms at rest. Vzz is the tensor's principal value of largest size. A coupling is the size of eQVzz/h, for the isotope's tabulated quadrupole moment Q (Stone, IAEA, INDC(NDS)-0833, 2021). A site's number counts its element's sites in the structure's order.", "Spin–orbit coupling is left out, which can move the gradients at and beside Sn. In our tests it moved some heavy elements' by next to nothing, and Bi's in Bi₂Se₃ by over half.", "The gradients are those of the magnetic state, whose order, uneven filling of the orbitals or slight distortion can give a site a gradient or an asymmetry that the structure's symmetry forbids. Where it makes a site's atoms differ, the largest is given. An NQR line leaves out the hyperfine field of that order, which would split it.", "The remaining notes are on the crystal's structure and ground state.", "r²SCAN+U can choose the wrong magnetic order, or give one to a crystal that really has none.", "A U can give moments to a compound with one d electron that really has none, as it does the metal SrVO₃, and VO₂, whose ions really pair."], "caution": "The crystal's structure or ground state is in some doubt; see the notes after the results.", "values": {"sites": {"Ca": {"Vzz_1e21_V_per_m2": -4.67, "asymmetry": 0.0, "isotope": "43Ca", "quadrupole_coupling_size_MHz": 4.61, "highest_NQR_line_MHz": 0.988}, "Ti": {"Vzz_1e21_V_per_m2": -9.42, "asymmetry": 0.0, "Vzz_axis": "along c", "isotope": "49Ti", "quadrupole_coupling_size_MHz": 56.3, "highest_NQR_line_MHz": 12.1}, "Sn": {"Vzz_1e21_V_per_m2": 0.132, "asymmetry": 0.0}, "P": {"Vzz_1e21_V_per_m2": -1.78, "asymmetry": 0.78}, "O1": {"Vzz_1e21_V_per_m2": 9.32, "asymmetry": 0.04, "isotope": "17O", "quadrupole_coupling_size_MHz": 5.77, "highest_NQR_line_MHz": 1.73}, "O2": {"Vzz_1e21_V_per_m2": 10.5, "asymmetry": 0.64, "isotope": "17O", "quadrupole_coupling_size_MHz": 6.51, "highest_NQR_line_MHz": 1.83}, "O3": {"Vzz_1e21_V_per_m2": 12.4, "asymmetry": 0.26, "isotope": "17O", "quadrupole_coupling_size_MHz": 7.65, "highest_NQR_line_MHz": 2.27}, "O4": {"Vzz_1e21_V_per_m2": 9.19, "asymmetry": 0.31, "isotope": "17O", "quadrupole_coupling_size_MHz": 5.69, "highest_NQR_line_MHz": 1.67}}}, "structure": {"cell": {"a": 8.71, "c": 21.933}, "sites": [["Ca", "6a", 0, 0, 0.0002], ["Ti", "6a", 0, 0, 0.1425], ["Sn", "6a", 0, 0, 0.3494], ["P", "18b", -0.003, 0.2917, 0.2455], ["O", "18b", 0.0022, 0.1981, 0.1883], ["O", "18b", 0.0201, 0.1835, 0.9136], ["O", "18b", 0.1442, 0.4569, 0.9713], ["O", "18b", 0.1624, 0.4764, 0.2467]], "relaxed_in": "r²SCAN+U (U = 1.4 eV on Ti)", "starting_structure": "a calculated one from the Materials Project"}, "ground_state": {"method": "r²SCAN+U", "program": "dft", "energy_above_hull_meV_per_atom": 17, "magnetic_order": "ferromagnetic", "kind_of_order_is_decided_in_this_method": false}, "notes_on_the_results": {"notes": ["The remaining notes are on the crystal's structure and ground state.", "The magnetic order is undecided, since the lowest states are too close to rank with confidence.", "The gap depends on the order: in r²SCAN+U and on the same k-points, another state, with opposed spins and no net moment, has a gap that is 0.06 eV wider.", "The electrons with a U may settle in several states, and this is the lowest that a search found in this cell."]}, "run_times": {"this_property": ["r²SCAN+U single point with electric field gradients (36 atoms, 108 k-points, spin-polarised): 83 s on 16 vCPUs (AMD EPYC)."]}}